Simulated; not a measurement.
{"formula": "Bi2Ir2O7", "space_group": "Fd-3m", "property": "core-level shift in X-ray photoemission", "of": {"line": "Bi 4f", "reference": "bismuth, in space group 166"}, "method": {"name": "r²SCAN without spin–orbit coupling, with a core electron lifted to the Fermi level on one atom in a supercell of 88 atoms, and the valence electrons relaxed (ΔSCF). Our own script subtracts the reference crystal's result", "program": "VASP 6.6.1", "known_error": "In our tests on 43 lines of metals it missed the measured shifts by 0.3 eV on average, and Pd's and Pt's in intermetallics were about 0.6 too high."}, "notes": ["A positive shift is a higher binding energy than the reference's. The initial-state part is from the level's depth in the ground state, and the screening part is positive where the hole is screened less well than in the reference. Satellites, vibrations and surfaces are left out.", "The level's depth is from the crystal's own cell, and the screening part from two runs of the supercell with the same settings, with the hole and without. There the hole's atom is a species of its own, and the others may have softer PAW files.", "The reference was calculated at its measured structure."], "caution": "Some of these results are doubtful; see the notes after them.", "values": {"binding_energy_from_the_fermi_level_eV": 157.99, "binding_energy_shift_eV": 0.99, "initial_state_part_eV": 0.53, "screening_part_eV": 0.46, "counted_from": "the Fermi level", "reference_counted_from": "the Fermi level"}, "structure": {"origin_choice": 2, "cell": {"a": 10.333}, "sites": [["Bi", "16c", 0, 0, 0], ["Ir", "16d", 0.5, 0.5, 0.5], ["O", "8a", 0.125, 0.125, 0.125], ["O", "48f", 0.4191, 0.125, 0.125]], "relaxed_in": "r²SCAN", "starting_structure": "a calculated one from the Materials Project"}, "ground_state": {"method": "r²SCAN", "program": "our DFT code", "energy_above_hull_meV_per_atom": 0, "magnetic_order": "none"}, "notes_on_the_results": {"notes": ["In the supercell of the reference, bismuth, the hole raises the Fermi level by 0.3 eV, so these energies may all be too low by up to that much."]}, "run_times": {"this_property": ["VASP, r²SCAN ground state with its core levels, 2 runs: 60 s (2 atoms, 15×15×15 k-mesh) and 2.6 min (22 atoms, 7×7×7 k-mesh) on 16 vCPUs (AMD EPYC).", "VASP, r²SCAN ΔSCF core-level binding energy from a ground state and a core-hole run, 2 runs (3×3×3 k-mesh): 3.5 min (32 atoms) and 13 min (88 atoms) on 16 vCPUs (AMD EPYC).", "Together these used 5.2 vCPU-hours.", "Its runs, timed or not, include those on its reference."]}}